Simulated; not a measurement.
{"material": "amorphous SiO₂/largely crystalline HfO₂ with an oxide layer of 75% Yb and 25% Ta", "family": "dipole layers between amorphous silica and largely crystalline hafnia", "design": {"dopant": "Yb", "codopant": "Ta", "share": 25}, "added_cations_1e14_per_cm2": {"Ta": 1.81, "Yb": 5.44}, "method": "Learned potentials made this structure. NEP89 quenched the two films, and PET-MAD relaxed them, and then, with every mass set to 25 u, melted the middle of the stack at 5000 K, held it at 3200 K for 4.5 ps, cooled it to 1400 K in 9 ps and then to 100 K, and relaxed it. r²SCAN in VASP at 420 eV (PAW, Γ point, dipole correction) then relaxed it for up to 12 steps, towards 0.12 eV/Å. Atoms tagged 0 stayed where the potentials put them, and those tagged 2 moved as one body. A threshold shift is the vacuum step of a blank, which is the same stack with a layer of HfO₂, less this stack's. The learned potential is poor for open 4f shells, so it melted Lu in place of Yb, and only the DFT relaxation tells the two apart. There Yb is trivalent, with its 4f electrons held in the core, so their levels are left out of the gap. Our DFT code has no PAW file of Eu, Gd or Yb with 4f in the core, so VASP calculated these cells. The undoped ones are our DFT code's.", "check_against_measurements": "This method missed its check: for six elements, differences between mean shifts were 0.32 V off, where 0.25 was allowed and predicting no change gives 0.44. That supports a large change's direction, and not its size. The other quantities are unchecked. No measured shift was compared for Yb.", "limits": "There is no silicon channel, gate metal or fixed charge, and the layer was put at the interface by hand. The potentials have no explicit long-range electrostatics. PET-MAD's energies favour large dipoles more than r²SCAN's do, so it probably exaggerates differences between layers. The slab's free faces can set its gap. The melt's height is fixed by an assumed volume for each oxide, which the added thickness mostly repeats.", "note": "This is one small glass. Its step scatters from glass to glass by 0.6 to 1.2 V, depending on the layer, so only the mean of many is a prediction. A state's shares are of its weight inside VASP's PAW spheres, and another division would give other shares.", "zero_of_the_shifts": "The blank only adds HfO₂ to HfO₂, which should shift nothing, yet its vacuum step lies 0.26 ± 0.05 V from that of the stack with no layer, for an unknown cause. So the zero of these shifts is unsure by about that much, and those from the blank were mostly more negative than the measured ones.", "threshold_shift_of_all_cells_V": {"mean": 0.003, "standard_error": 0.075, "cells": 128, "mean_from_the_stack_with_no_layer": 0.268}, "r2SCAN": {"vacuum_step_hafnia_less_silica_eV": -2.064, "slab_gap_eV": 3.142, "highest_filled_state_shares": {"O": 0.98, "Si": 0.01, "Hf": 0.0, "Ta": 0.0, "Yb": 0.01}, "lowest_empty_state_shares": {"O": 0.15, "Si": 0.01, "Hf": 0.06, "Ta": 0.72, "Yb": 0.06}, "threshold_shift_V": 0.137, "largest_force_left_eV_per_angstrom": 0.906, "dopants": {"Ta": {"effective_coordination_number": 5.23, "oxygen_bond_angstrom": 1.949, "share_of_its_oxygens_on_Si": 0.45, "share_of_its_oxygens_on_Hf": 0.36}, "Yb": {"effective_coordination_number": 5.44, "oxygen_bond_angstrom": 2.214, "share_of_its_oxygens_on_Si": 0.43, "share_of_its_oxygens_on_Hf": 0.57}}, "Si_O_Si_bridges": 40, "oxygens_on_one_Si": 16, "O_O_bonds": 0}, "structure_from_the_learned_potentials": {"cell_angstrom": [10.5, 10.5, 29.0], "elements": "O O O O Si O O Si Si Si O O Si O O O O Si Si O O O O O Si Si O Si O O O O O Si Si Si O Si Si Si Si O O O O O O Si O O O O O O O O O O Si Si Si O O Si O O Si O O O Si O O O O O Hf O O Hf O O O O Hf O O O O O O O Hf O Hf O Hf O O Hf O O Hf Hf Hf Hf O Hf Hf O O Hf O O Hf O O O O O O Hf Hf O Hf O O O O O Hf Hf Hf O O Hf O Hf O O Hf O O O Ta Yb Yb O O Yb O O O O O Yb O Ta O O Yb O Yb O O O", "tags": "1011010000011000100100010110010101111111100011011001010111101110100100012111122221221221111122111222111211122112121221212111211212122222122112221111111111111111111111", "positions_angstrom": [[2.61, 6.73, 10.17], [8.428, 9.501, 7.303], [1.259, 2.516, 9.422], [4.27, 7.091, 15.275], [6.46, 1.243, 5.827], [7.115, 6.571, 11.42], [7.334, 5.438, 5.544], [0.918, 10.482, 6.341], [5.293, 10.36, 8.072], [8.407, 6.592, 6.002], [3.147, 2.494, 5.91], [6.618, 4.068, 12.517], [6.546, 7.961, 10.857], [2.041, 4.934, 5.88], [6.105, 4.55, 7.794], [6.341, 0.931, 7.419], [5.293, 0.102, 9.677], [0.314, 2.493, 8.154], [7.405, 8.448, 7.999], [1.801, 10.15, 10.002], [0.814, 1.424, 7.064], [8.409, 8.034, 5.172], [5.873, 8.886, 7.61], [4.682, 5.171, 10.072], [0.693, 5.272, 6.748], [5.837, 10.192, 12.765], [5.978, 1.207, 12.028], [3.574, 0.929, 5.955], [9.287, 2.164, 8.547], [5.246, 2.734, 9.665], [3.861, 0.274, 7.431], [4.312, 9.859, 12.954], [2.281, 0.068, 5.443], [0.637, 9.487, 9.167], [3.604, 6.111, 14.149], [9.138, 1.248, 15.379], [10.338, 7.272, 12.747], [1.117, 6.589, 9.557], [9.085, 1.229, 9.823], [7.41, 5.439, 12.504], [0.827, 5.361, 14.719], [7.872, 6.982, 7.494], [10.147, 10.115, 5.393], [5.003, 0.852, 5.157], [6.718, 9.157, 11.914], [0.314, 7.974, 9.632], [0.218, 3.897, 7.413], [5.9, 1.439, 10.363], [2.367, 9.33, 14.944], [9.927, 5.966, 5.977], [1.153, 6.205, 7.976], [4.981, 7.703, 10.568], [7.592, 0.254, 5.167], [3.66, 4.55, 14.529], [3.555, 4.084, 7.921], [7.513, 1.476, 10.196], [3.876, 6.3, 12.533], [7.402, 6.157, 13.975], [10.376, 5.783, 12.145], [6.264, 4.364, 6.162], [4.017, 6.431, 10.873], [9.713, 10.281, 9.533], [0.358, 5.592, 10.608], [4.898, 4.13, 8.834], [9.732, 1.802, 11.199], [6.743, 2.852, 5.712], [3.355, 4.049, 6.295], [8.946, 4.897, 12.196], [0.94, 9.397, 7.545], [4.732, 4.597, 5.607], [8.635, 9.6, 5.694], [7.432, 8.419, 9.599], [4.508, 9.553, 22.028], [8.444, 4.163, 15.925], [8.099, 9.759, 17.96], [5.297, 10.191, 19.539], [6.994, 2.797, 19.761], [7.277, 0.807, 23.787], [1.979, 9.551, 21.821], [0.737, 2.554, 23.41], [7.277, 7.809, 23.799], [6.232, 7.362, 18.928], [7.277, 4.302, 23.794], [4.834, 4.307, 23.836], [2.899, 0.503, 13.751], [4.834, 7.801, 23.838], [4.513, 2.556, 22.022], [4.593, 4.07, 17.038], [3.183, 6.488, 17.89], [0.188, 10.002, 18.876], [8.458, 4.261, 20.26], [2.964, 9.459, 17.89], [5.982, 2.554, 23.416], [9.756, 9.553, 22.03], [3.068, 3.343, 16.025], [8.184, 2.808, 18.176], [2.022, 2.772, 19.61], [4.835, 0.806, 23.838], [7.228, 6.062, 21.838], [5.981, 9.553, 23.419], [8.9, 6.026, 17.961], [3.22, 7.824, 20.251], [2.678, 8.057, 16.352], [0.732, 6.054, 23.412], [9.421, 0.962, 18.467], [1.965, 9.342, 19.683], [8.492, 7.872, 20.163], [3.394, 7.804, 22.307], [5.977, 6.055, 23.419], [3.238, 4.34, 20.205], [10.077, 1.743, 16.618], [8.641, 7.805, 22.321], [2.902, 0.785, 20.01], [7.227, 9.555, 21.834], [5.08, 5.84, 17.924], [4.511, 6.056, 22.019], [10.089, 4.308, 23.841], [2.834, 2.227, 17.872], [2.03, 7.807, 23.785], [6.479, 5.588, 16.577], [9.757, 6.057, 22.026], [2.149, 6.097, 19.654], [6.992, 9.34, 19.671], [8.075, 0.837, 20.084], [3.397, 4.305, 22.304], [1.121, 4.585, 18.806], [5.713, 2.055, 18.373], [1.984, 2.556, 21.821], [0.128, 2.292, 19.231], [2.03, 4.301, 23.778], [4.258, 0.611, 18.133], [3.399, 0.804, 22.305], [8.645, 4.306, 22.319], [10.09, 0.805, 23.839], [9.76, 2.558, 22.027], [0.736, 9.551, 23.411], [0.816, 7.57, 19.382], [8.647, 0.805, 22.316], [2.03, 0.802, 23.775], [1.044, 0.0, 13.087], [7.702, 6.051, 19.652], [1.981, 6.06, 21.826], [10.088, 7.802, 23.843], [7.232, 2.56, 21.832], [7.156, 9.782, 15.975], [1.394, 1.333, 11.139], [10.005, 3.957, 17.542], [2.003, 6.532, 14.631], [1.147, 4.211, 15.85], [8.141, 2.611, 12.344], [7.583, 1.254, 16.071], [0.707, 8.077, 16.48], [7.872, 7.976, 16.093], [9.998, 6.136, 15.242], [6.131, 4.687, 19.256], [0.353, 8.849, 14.177], [3.575, 1.593, 15.376], [8.11, 6.047, 15.689], [9.253, 10.112, 15.236], [0.731, 4.817, 13.203], [6.631, 3.208, 16.651], [6.596, 10.142, 14.21], [9.785, 8.108, 17.982], [9.083, 2.086, 14.054], [2.897, 1.872, 12.416], [5.526, 10.004, 16.802]]}, "structure_after_r2SCAN": {"cell_angstrom": [10.5, 10.5, 29.0], "elements": "O O O O Si O O Si Si Si O O Si O O O O Si Si O O O O O Si Si O Si O O O O O Si Si Si O Si Si Si Si O O O O O O Si O O O O O O O O O O Si Si Si O O Si O O Si O O O Si O O O O O Hf O O Hf O O O O Hf O O O O O O O Hf O Hf O Hf O O Hf O O Hf Hf Hf Hf O Hf Hf O O Hf O O Hf O O O O O O Hf Hf O Hf O O O O O Hf Hf Hf O O Hf O Hf O O Hf O O O Ta Yb Yb O O Yb O O O O O Yb O Ta O O Yb O Yb O O O", "tags": "1011010000011000100100010110010101111111100011011001010111101110100100012111122221221221111122111222111211122112121221212111211212122222122112221111111111111111111111", "positions_angstrom": [[2.555, 6.668, 10.232], [8.428, 9.501, 7.303], [1.229, 2.508, 9.459], [4.158, 6.715, 15.406], [6.46, 1.243, 5.827], [7.07, 6.499, 11.257], [7.334, 5.438, 5.544], [0.918, 10.482, 6.341], [5.293, 10.36, 8.072], [8.407, 6.592, 6.002], [3.147, 2.494, 5.91], [6.505, 4.051, 12.45], [6.506, 7.922, 10.782], [2.041, 4.934, 5.88], [6.105, 4.55, 7.794], [6.341, 0.931, 7.419], [5.279, 0.081, 9.672], [0.314, 2.493, 8.154], [7.405, 8.448, 7.999], [1.741, 10.251, 10.055], [0.814, 1.424, 7.064], [8.409, 8.034, 5.172], [5.873, 8.886, 7.61], [4.659, 5.14, 10.086], [0.693, 5.272, 6.748], [5.705, 10.148, 12.603], [5.922, 1.191, 11.964], [3.574, 0.929, 5.955], [9.287, 2.164, 8.547], [5.241, 2.722, 9.633], [3.861, 0.274, 7.431], [4.143, 9.86, 12.564], [2.281, 0.068, 5.443], [0.645, 9.516, 9.175], [3.541, 5.892, 14.089], [8.924, 1.062, 15.185], [10.222, 7.098, 12.65], [1.096, 6.581, 9.54], [9.088, 1.192, 9.789], [7.337, 5.396, 12.373], [0.756, 5.076, 14.546], [7.872, 6.982, 7.494], [10.147, 10.115, 5.393], [5.003, 0.852, 5.157], [6.665, 9.105, 11.856], [0.365, 7.998, 9.655], [0.218, 3.897, 7.413], [5.895, 1.428, 10.307], [2.321, 8.917, 14.678], [9.927, 5.966, 5.977], [1.153, 6.205, 7.976], [4.938, 7.679, 10.49], [7.592, 0.254, 5.167], [3.601, 4.298, 14.24], [3.555, 4.084, 7.921], [7.507, 1.45, 10.164], [3.896, 6.308, 12.536], [7.446, 6.17, 13.793], [10.275, 5.638, 11.996], [6.264, 4.364, 6.162], [3.993, 6.407, 10.869], [9.68, 10.244, 9.49], [0.26, 5.532, 10.465], [4.898, 4.13, 8.834], [9.716, 1.757, 11.176], [6.743, 2.852, 5.712], [3.355, 4.049, 6.295], [8.841, 4.78, 12.02], [0.94, 9.397, 7.545], [4.732, 4.597, 5.607], [8.635, 9.6, 5.694], [7.44, 8.433, 9.589], [4.148, 9.445, 21.73], [8.287, 3.938, 15.687], [7.85, 9.65, 17.761], [4.958, 10.091, 19.219], [6.688, 2.686, 19.464], [6.917, 0.698, 23.489], [1.619, 9.443, 21.523], [0.377, 2.445, 23.112], [6.917, 7.701, 23.501], [5.914, 7.23, 18.546], [6.917, 4.194, 23.496], [4.474, 4.199, 23.538], [2.818, 0.189, 13.772], [4.473, 7.693, 23.54], [4.152, 2.447, 21.724], [4.303, 3.918, 16.689], [2.9, 6.337, 17.665], [-0.111, 9.871, 18.673], [8.085, 4.16, 19.993], [2.647, 9.362, 17.61], [5.622, 2.446, 23.118], [9.395, 9.444, 21.732], [2.956, 2.994, 15.616], [7.95, 2.653, 17.942], [1.765, 2.652, 19.317], [4.475, 0.697, 23.54], [6.868, 5.954, 21.54], [5.62, 9.445, 23.121], [8.616, 5.88, 17.695], [2.902, 7.725, 19.976], [2.336, 7.853, 16.274], [0.372, 5.946, 23.114], [9.133, 0.842, 18.284], [1.68, 9.257, 19.416], [8.136, 7.738, 19.862], [3.034, 7.695, 22.009], [5.616, 5.946, 23.121], [2.932, 4.218, 19.945], [9.859, 1.54, 16.431], [8.281, 7.697, 22.023], [2.568, 0.69, 19.736], [6.867, 9.447, 21.536], [4.804, 5.768, 17.346], [4.151, 5.947, 21.721], [9.729, 4.199, 23.543], [2.549, 2.14, 17.56], [1.67, 7.698, 23.487], [6.314, 5.321, 16.158], [9.397, 5.949, 21.728], [1.865, 5.969, 19.388], [6.606, 9.201, 19.362], [7.762, 0.742, 19.838], [3.037, 4.196, 22.006], [0.838, 4.479, 18.546], [5.441, 1.905, 18.061], [1.624, 2.448, 21.523], [-0.121, 2.177, 18.963], [1.67, 4.192, 23.48], [3.971, 0.513, 17.713], [3.039, 0.696, 22.007], [8.285, 4.197, 22.021], [9.73, 0.697, 23.541], [9.4, 2.449, 21.729], [0.375, 9.443, 23.113], [0.561, 7.45, 19.074], [8.287, 0.696, 22.018], [1.67, 0.693, 23.477], [0.981, -0.158, 13.017], [7.34, 5.918, 19.325], [1.621, 5.952, 21.528], [9.728, 7.694, 23.545], [6.872, 2.451, 21.534], [6.962, 9.589, 15.811], [1.354, 1.424, 11.267], [9.835, 3.717, 17.251], [1.928, 6.244, 14.555], [1.078, 3.848, 15.581], [8.048, 2.593, 12.203], [7.378, 1.082, 15.876], [0.401, 8.009, 16.215], [7.756, 7.807, 15.958], [9.952, 5.786, 15.181], [5.899, 4.543, 18.725], [0.182, 8.693, 14.009], [3.633, 1.085, 15.534], [8.025, 5.86, 15.554], [9.036, 9.936, 15.007], [0.64, 4.637, 12.995], [6.423, 3.073, 16.416], [6.282, 10.024, 14.104], [9.48, 8.006, 17.784], [8.93, 1.916, 13.873], [2.579, 1.984, 13.003], [5.341, 9.709, 16.655]]}, "run_times": ["melt and quench of 2 cells with the learned potential PET-MAD, 64 runs (166 atoms): 2,061 to 5,567 s each on 4 vCPUs (AMD EPYC, Intel Xeon).", "r²SCAN relaxation in VASP, 128 runs (166 atoms): 935 to 7,889 s each on 16 vCPUs (AMD EPYC, Intel Xeon).", "HSE06 single point in VASP, 4 runs (166 atoms): 1,552 to 1,945 s each on 16 vCPUs (AMD EPYC)."]}